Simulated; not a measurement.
{"formula": "Y6Cu2N", "space_group": "P2_1/c", "property": "plasma frequency and Fermi velocity", "method": {"name": "r²SCAN", "program": "The DFT code and BoltzTraP2 26.3.1", "known_error": "In our tests on 28 metals, its plasma frequencies missed the measured ones by 13% in the median and were mostly too high, most of all in the magnets Fe and FeSn, at 1.7 and 2.6 times the measured."}, "notes": ["BoltzTraP2 interpolated the bands from 360 irreducible k-points. The sums over the Fermi surface are at 300 K, without spin–orbit coupling. The plasma frequency is Drude's, unscreened. All electrons are taken to have one mean free path λ, which isn't calculated. Correlations that make electrons heavier are left out."], "values": {"plasma_frequency_eV": 1.5, "rms_fermi_velocity_1e5_m_per_s": 1.5, "resistivity_times_mean_free_path_1e-16_ohm_m2": 35.5, "lowest_plasma_frequency_eV": 1.31, "highest_plasma_frequency_eV": 1.63, "resistivity_times_mean_free_path_along_best_axis_1e-16_ohm_m2": 29.8, "resistivity_times_mean_free_path_along_worst_axis_1e-16_ohm_m2": 48.4}, "structure": {"cell": {"a": 6.482, "b": 6.853, "c": 11.541, "beta": 123.48}, "sites": [["Y", "4e", 0.1217, 0.0259, 0.2408], ["Y", "4e", 0.2518, 0.7104, 0.0591], ["Y", "4e", 0.352, 0.1991, 0.0594], ["Cu", "4e", 0.2882, 0.0691, 0.7517], ["N", "2a", 0, 0, 0]], "relaxed_in": "r²SCAN", "starting_structure": "a calculated one from the Alexandria database"}, "ground_state": {"method": "r²SCAN", "program": "dft", "energy_above_hull_meV_per_atom": 20, "magnetic_order": "none"}, "notes_on_the_results": {"notes": ["The plasma frequency is 1.63 eV along b, 1.55 along a and 1.31 normal to the ab plane, with a root mean square of 1.50. On their own k-mesh, these sums have 0.91 states per eV and atom at the Fermi level.", "The resistivity times λ is 29.8 × 10⁻¹⁶ Ω m² along b, 33.1 along a and 48.4 normal to the ab plane, with a harmonic mean of 35.5."]}, "run_times": {"this_property": ["r²SCAN single point with band energies, 5 runs (18 atoms, 96 k-points): from 26 s (bands at 63 k-points) to 44 s (bands at 320 k-points) on 16 vCPUs (AMD EPYC), summing to 3.0 min.", "BoltzTraP2, band interpolation and Boltzmann transport, 3 runs (18 atoms, 10 bands): from 3 s (63 irreducible k-points) to 3 s (360 irreducible k-points) on 4 vCPUs (Intel Xeon), summing to 9 s.", "Together these used 49 vCPU-minutes."]}}